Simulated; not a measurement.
{"series": "the passivants of one O vacancy (at O238, a vacancy of O) in a stack of SiO₂ on the polar faces of Al₀.₂₅Ga₀.₇₅N, by the passivant", "what_changes": "the passivant", "about": "These values are gathered from the members' own records, and the series may have further members that aren't given here. A pair of members is compared in the methods that have both. The methods disagree on it if two put it in opposite orders, each by more than any stated margin, and it's otherwise too close to tell if one is within that margin. Signs are counted likewise. A percentage is null where the mean size is within the margin. Agreement between methods doesn't show that they're right.", "quantities": [{"quantity": "the binding energy against the free atoms or radicals, in eV, with the Fermi level at mid-gap in Al₀.₂₅Ga₀.₇₅N", "methods_and_checks": ["Plane-wave PAW DFT, with waves that fade out about a cutoff of 510 eV and end at 561, the one k-point (¼, ¼, ¼) and 0.01 eV of Gaussian smearing. The meta-GGA r²SCAN and the screened hybrid HSE06 each relaxed all the atoms, at a fixed lattice. The learned potential PET-MAD proposed the forms. Each defect is in its lowest held charge, and a group such as OH is whole unless a note says otherwise. A layer's band edges are calculated apart, in the same functional on a k-mesh, and lined up by the potential at its inner atoms. They are the bulk material's, and lack a thin layer's confinement, though a monolayer's are those of the lone sheet. A crystal's have r²SCAN's shift from spin–orbit coupling, which nothing else has, and a glass's lie in the tails of its bands. Against 10 measured activation energies of H₂'s reaction with dangling bonds and of the H's loss, with zero-point terms, HSE06 was 0.35 eV off on average (16% of their size). That missed our marks, but beat predicting no change between like cases. The others' mean misses were: HISS 0.36 eV (17%), r²SCAN 0.39 eV (18%). At the Si and Ge of a channel, its barriers counted from H₂ in the gas were on average 0.33 eV too low (21%), and its energies to free an H atom 0.48 eV too high (18%). Some of the measured barriers count from H₂ dissolved in the oxide, which could move that first error by 0.1 eV (6%) either way. Those are all in Si, SiGe, SiC or SiO₂, and no other material's, passivant's or step's energy was checked. r²SCAN's anharmonic X–H stretches were on average 2.6% from 12 measured ones, some of them on free surfaces. That failed our check, as it did no better between like cases than predicting no change. Against 10 measured levels of dangling bonds at Si and SiC under SiO₂, HSE06 was 0.58 eV off on average (28% of the gap). That failed our check, as it did no better between like cases than predicting no change. On Si its +1/0 levels were on average 0.31 eV too low (28%), and its 0/−1 levels 0.13 eV too high (12%). On SiC those of a C adatom over a second-layer C, which may not be the measured centre, were 2.01 eV too high (62%). On the hollow site, which was tried afterwards, its +1/0 level was 0.43 eV too low (13%), and its 0/−1 level 0.92 eV too high (28%). Against 46 measured levels of main-group defects in bulk crystals, placed in the middle of such stacks' channels, HSE06 gave a value for 43, and was 0.13 eV off on average (7% of the gap). That missed our marks, but beat predicting no change between like cases. Against 24 measured levels of transition metals placed likewise, HSE06 was 0.18 eV off on average (13% of the gap). That passed our check. Against 9 measured levels in insulators, which are less surely assigned, HSE06 gave a value for 7, and was 0.54 eV off on average (8% of the insulator's calculated gap), mostly too low. That missed our marks, but beat predicting no change between like cases. Against 36 measured valence offsets at insulators, HSE06 was 0.73 eV off on average (36% of their size), mostly too low. That missed our marks, but beat predicting no change between like cases. HSE06's isotropic hyperfine couplings were a median of 22% from 9 measured ones. That missed our marks, but beat predicting no change between like cases. For SiO₂ on the polar faces of Al₀.₂₅Ga₀.₇₅N, the HSE06 barrier for holes from Al₀.₂₅Ga₀.₇₅N into amorphous SiO₂, at its (0001) face, is 2.27 eV (70%) under one laboratory's measurement."], "members": [{"member": "2 F", "note": "At mid-gap HSE06 has the charge +2 when bare, and 0 with the passivant. Bare: In HSE06 these atoms have left their sites in the clean stack, by up to 2.0 Å: in charge +2, O153 and Si185. The energies and levels of such a charge include that rearrangement. ", "HSE06": 10.92, "HISS": 11.27, "r²SCAN": 11.79}, {"member": "2 H", "note": "At mid-gap HSE06 has the charge +2 when bare, and +2 with the passivant. In HSE06's charge +4 the passivant has left the vacancy's neighbours, and bonds only to O261 and O247. That charge's energies and levels are those of the open vacancy with the passivant beside it. Bare: In HSE06 these atoms have left their sites in the clean stack, by up to 2.0 Å: in charge +2, O153 and Si185. The energies and levels of such a charge include that rearrangement. With the passivant: In HSE06 these atoms have left their sites in the clean stack, by up to 2.1 Å: in charge +4, O153 and Si185. The energies and levels of such a charge include that rearrangement.", "HSE06": 5.95, "HISS": 6.12, "r²SCAN": 6.02}, {"member": "Cl", "note": "At mid-gap HSE06 has the charge +2 when bare, and +1 with the passivant. Bare: In HSE06 these atoms have left their sites in the clean stack, by up to 2.0 Å: in charge +2, O153 and Si185. The energies and levels of such a charge include that rearrangement. ", "HISS": 4.36, "r²SCAN": 4.63}, {"member": "F", "note": "At mid-gap HSE06 has the charge +2 when bare, and +1 with the passivant. Bare: In HSE06 these atoms have left their sites in the clean stack, by up to 2.0 Å: in charge +2, O153 and Si185. The energies and levels of such a charge include that rearrangement. ", "HSE06": 6.69, "HISS": 6.9, "r²SCAN": 7.1}, {"member": "H", "note": "At mid-gap HSE06 has the charge +2 when bare, and +1 with the passivant. In HSE06's charge +3 the passivant has left the vacancy's neighbours, and bonds only to O247. That charge's energies and levels are those of the open vacancy with the passivant beside it. Bare: In HSE06 these atoms have left their sites in the clean stack, by up to 2.0 Å: in charge +2, O153 and Si185. The energies and levels of such a charge include that rearrangement. With the passivant: In HSE06 these atoms have left their sites in the clean stack, by up to 2.1 Å: in charge +3, O153 and Si185. The energies and levels of such a charge include that rearrangement. With the passivant: In HSE06's charge +3 the stack has rebonded well beyond the defect, and an atom over 5 Å away has moved by over 1 Å. Its energy and levels include that rearrangement. ", "HSE06": 3.54, "HISS": 3.6, "r²SCAN": 3.8}, {"member": "N", "note": "At mid-gap HSE06 has the charge +2 when bare, and 0 with the passivant. Bare: In HSE06 these atoms have left their sites in the clean stack, by up to 2.0 Å: in charge +2, O153 and Si185. The energies and levels of such a charge include that rearrangement. With the passivant: The starts as nitrite, in charge +5, lay too high to count or didn't keep that charge at the defect, in HSE06 too.", "HSE06": 4.66, "HISS": 4.64, "r²SCAN": 5.15}, {"member": "NH", "note": "At mid-gap HSE06 has the charge +2 when bare, and 0 with the passivant. Bare: In HSE06 these atoms have left their sites in the clean stack, by up to 2.0 Å: in charge +2, O153 and Si185. The energies and levels of such a charge include that rearrangement. ", "HSE06": 6.06, "HISS": 6.15, "r²SCAN": 6.55}]}, {"quantity": "the energy that passivation takes up, in eV, with atoms exchanged with their elements and the Fermi level at mid-gap in Al₀.₂₅Ga₀.₇₅N", "methods_and_checks": ["Plane-wave PAW DFT, with waves that fade out about a cutoff of 510 eV and end at 561, the one k-point (¼, ¼, ¼) and 0.01 eV of Gaussian smearing. The meta-GGA r²SCAN and the screened hybrid HSE06 each relaxed all the atoms, at a fixed lattice. The learned potential PET-MAD proposed the forms. Each defect is in its lowest held charge, and a group such as OH is whole unless a note says otherwise. A layer's band edges are calculated apart, in the same functional on a k-mesh, and lined up by the potential at its inner atoms. They are the bulk material's, and lack a thin layer's confinement, though a monolayer's are those of the lone sheet. A crystal's have r²SCAN's shift from spin–orbit coupling, which nothing else has, and a glass's lie in the tails of its bands. Against 10 measured activation energies of H₂'s reaction with dangling bonds and of the H's loss, with zero-point terms, HSE06 was 0.35 eV off on average (16% of their size). That missed our marks, but beat predicting no change between like cases. The others' mean misses were: HISS 0.36 eV (17%), r²SCAN 0.39 eV (18%). At the Si and Ge of a channel, its barriers counted from H₂ in the gas were on average 0.33 eV too low (21%), and its energies to free an H atom 0.48 eV too high (18%). Some of the measured barriers count from H₂ dissolved in the oxide, which could move that first error by 0.1 eV (6%) either way. Those are all in Si, SiGe, SiC or SiO₂, and no other material's, passivant's or step's energy was checked. r²SCAN's anharmonic X–H stretches were on average 2.6% from 12 measured ones, some of them on free surfaces. That failed our check, as it did no better between like cases than predicting no change. Against 10 measured levels of dangling bonds at Si and SiC under SiO₂, HSE06 was 0.58 eV off on average (28% of the gap). That failed our check, as it did no better between like cases than predicting no change. On Si its +1/0 levels were on average 0.31 eV too low (28%), and its 0/−1 levels 0.13 eV too high (12%). On SiC those of a C adatom over a second-layer C, which may not be the measured centre, were 2.01 eV too high (62%). On the hollow site, which was tried afterwards, its +1/0 level was 0.43 eV too low (13%), and its 0/−1 level 0.92 eV too high (28%). Against 46 measured levels of main-group defects in bulk crystals, placed in the middle of such stacks' channels, HSE06 gave a value for 43, and was 0.13 eV off on average (7% of the gap). That missed our marks, but beat predicting no change between like cases. Against 24 measured levels of transition metals placed likewise, HSE06 was 0.18 eV off on average (13% of the gap). That passed our check. Against 9 measured levels in insulators, which are less surely assigned, HSE06 gave a value for 7, and was 0.54 eV off on average (8% of the insulator's calculated gap), mostly too low. That missed our marks, but beat predicting no change between like cases. Against 36 measured valence offsets at insulators, HSE06 was 0.73 eV off on average (36% of their size), mostly too low. That missed our marks, but beat predicting no change between like cases. HSE06's isotropic hyperfine couplings were a median of 22% from 9 measured ones. That missed our marks, but beat predicting no change between like cases. For SiO₂ on the polar faces of Al₀.₂₅Ga₀.₇₅N, the HSE06 barrier for holes from Al₀.₂₅Ga₀.₇₅N into amorphous SiO₂, at its (0001) face, is 2.27 eV (70%) under one laboratory's measurement."], "members": [{"member": "2 F", "note": "At mid-gap HSE06 has the charge +2 when bare, and 0 with the passivant. Bare: In HSE06 these atoms have left their sites in the clean stack, by up to 2.0 Å: in charge +2, O153 and Si185. The energies and levels of such a charge include that rearrangement. ", "HSE06": -9.37, "HISS": -9.97, "r²SCAN": -10.08}, {"member": "2 H", "note": "At mid-gap HSE06 has the charge +2 when bare, and +2 with the passivant. In HSE06's charge +4 the passivant has left the vacancy's neighbours, and bonds only to O261 and O247. That charge's energies and levels are those of the open vacancy with the passivant beside it. Bare: In HSE06 these atoms have left their sites in the clean stack, by up to 2.0 Å: in charge +2, O153 and Si185. The energies and levels of such a charge include that rearrangement. With the passivant: In HSE06 these atoms have left their sites in the clean stack, by up to 2.1 Å: in charge +4, O153 and Si185. The energies and levels of such a charge include that rearrangement.", "HSE06": -1.42, "HISS": -1.59, "r²SCAN": -1.35}, {"member": "2 N in place of 2 O beside it", "note": "At mid-gap HSE06 has the charge +2 when bare, and 0 with the passivant. Bare: In HSE06 these atoms have left their sites in the clean stack, by up to 2.0 Å: in charge +2, O153 and Si185. The energies and levels of such a charge include that rearrangement. ", "HSE06": 6.65, "HISS": 6.93, "r²SCAN": 6.28}, {"member": "Cl", "note": "At mid-gap HSE06 has the charge +2 when bare, and +1 with the passivant. Bare: In HSE06 these atoms have left their sites in the clean stack, by up to 2.0 Å: in charge +2, O153 and Si185. The energies and levels of such a charge include that rearrangement. ", "HSE06": -2.93, "HISS": -3.15, "r²SCAN": -3.33}, {"member": "F", "note": "At mid-gap HSE06 has the charge +2 when bare, and +1 with the passivant. Bare: In HSE06 these atoms have left their sites in the clean stack, by up to 2.0 Å: in charge +2, O153 and Si185. The energies and levels of such a charge include that rearrangement. ", "HSE06": -5.91, "HISS": -6.25, "r²SCAN": -6.25}, {"member": "H", "note": "At mid-gap HSE06 has the charge +2 when bare, and +1 with the passivant. In HSE06's charge +3 the passivant has left the vacancy's neighbours, and bonds only to O247. That charge's energies and levels are those of the open vacancy with the passivant beside it. Bare: In HSE06 these atoms have left their sites in the clean stack, by up to 2.0 Å: in charge +2, O153 and Si185. The energies and levels of such a charge include that rearrangement. With the passivant: In HSE06 these atoms have left their sites in the clean stack, by up to 2.1 Å: in charge +3, O153 and Si185. The energies and levels of such a charge include that rearrangement. With the passivant: In HSE06's charge +3 the stack has rebonded well beyond the defect, and an atom over 5 Å away has moved by over 1 Å. Its energy and levels include that rearrangement. ", "HSE06": -1.28, "HISS": -1.34, "r²SCAN": -1.47}, {"member": "N", "note": "At mid-gap HSE06 has the charge +2 when bare, and 0 with the passivant. Bare: In HSE06 these atoms have left their sites in the clean stack, by up to 2.0 Å: in charge +2, O153 and Si185. The energies and levels of such a charge include that rearrangement. With the passivant: The starts as nitrite, in charge +5, lay too high to count or didn't keep that charge at the defect, in HSE06 too.", "HISS": 0.05}, {"member": "NH", "note": "At mid-gap HSE06 has the charge +2 when bare, and 0 with the passivant. Bare: In HSE06 these atoms have left their sites in the clean stack, by up to 2.0 Å: in charge +2, O153 and Si185. The energies and levels of such a charge include that rearrangement. ", "HSE06": -2.59, "HISS": -2.84, "r²SCAN": -3.09}]}, {"quantity": "the level +1/0 with the passivant, in eV over the valence edge of Al₀.₂₅Ga₀.₇₅N"}, {"quantity": "the level +2/+1 with the passivant, in eV over the valence edge of Al₀.₂₅Ga₀.₇₅N"}, {"quantity": "the level 0/−1 with the passivant, in eV over the valence edge of Al₀.₂₅Ga₀.₇₅N"}]}